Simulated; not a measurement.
{"material": "amorphous Si₅₇Ca₄₃ oxide", "nominal_atomic_percent": {"Ca": 16.73, "O": 61.09, "Si": 22.18}, "how_its_cells_were_made": "The learned potential PET-MAD-S 1.6 cooled 6 melts of about 99 atoms (starting temperature 3600 to 4100 K) at 78 to 91 K/ps, with its pressure corrected to DFT's, to 45% of their starting temperature, and then to 300 K in a few ps. VASP, in r²SCAN+rVV10 without spin, then relaxed each glass's atoms and volume at 0 K. Springs kept the hot anions from pairing. So fast a quench leaves more disorder than a real glass has, and the composition may really crystallise or unmix.", "cell": "Number 3 of 6. One cell's values scatter about the glass's.", "atoms_in_the_cell": {"Ca": 17, "O": 61, "Si": 22}, "structure": {"method": "A learned potential's quench, last relaxed in r²SCAN+rVV10 by our DFT code.", "cubic_cell_side_angstrom": 11.125, "positions_angstrom": {"Ca": [[3.06, 1.87, 0.7], [4.19, 0.72, 8.04], [2.29, 0.91, 4.83], [5.18, 5.14, 2.05], [1.84, 6.87, 6.71], [9.61, 0.64, 4.94], [0.9, 0.86, 8.36], [5.35, 7.97, 8.09], [10.41, 3.54, 6.09], [3.85, 5.79, 9.86], [5.68, 7.0, 4.88], [4.16, 9.75, 2.43], [8.95, 4.75, 1.73], [0.27, 7.09, 10.37], [10.89, 6.5, 3.68], [6.99, 2.4, 1.24], [6.31, 11.09, 4.95]], "O": [[0.85, 7.97, 4.96], [8.3, 10.02, 5.42], [6.14, 11.05, 7.22], [1.16, 3.4, 1.68], [3.42, 2.95, 4.19], [6.76, 4.7, 0.43], [2.64, 4.58, 6.05], [8.43, 2.71, 5.23], [6.79, 4.23, 8.25], [7.77, 0.91, 9.0], [11.11, 6.87, 8.22], [4.71, 3.24, 7.12], [8.97, 3.18, 9.01], [4.13, 5.54, 4.02], [4.87, 2.77, 2.0], [8.4, 0.02, 0.48], [4.31, 0.63, 3.49], [9.27, 2.45, 0.92], [0.36, 3.35, 8.12], [10.27, 4.29, 3.35], [6.51, 4.61, 5.62], [0.54, 6.06, 1.35], [8.78, 6.71, 3.01], [2.58, 7.69, 9.57], [6.13, 9.94, 9.53], [3.11, 5.01, 0.78], [1.6, 4.77, 3.72], [3.71, 8.1, 6.34], [2.49, 10.4, 9.0], [1.24, 9.29, 0.02], [7.44, 0.55, 2.88], [7.94, 7.08, 0.61], [0.6, 9.27, 2.61], [0.55, 2.32, 4.26], [3.98, 9.45, 10.99], [3.69, 10.79, 6.16], [6.84, 8.0, 6.5], [11.04, 5.71, 5.89], [9.91, 1.25, 7.3], [8.26, 9.56, 8.03], [2.49, 1.99, 7.01], [5.93, 2.32, 4.54], [0.99, 4.73, 10.42], [5.86, 6.73, 10.03], [2.36, 11.05, 1.63], [10.17, 1.04, 9.9], [4.75, 0.88, 10.49], [0.44, 10.68, 4.91], [10.92, 0.21, 1.13], [2.67, 9.55, 4.17], [8.02, 9.13, 2.25], [8.41, 5.67, 9.77], [6.01, 10.37, 1.07], [5.13, 9.22, 4.44], [2.75, 4.22, 8.59], [1.84, 2.21, 10.01], [9.05, 5.24, 7.32], [4.89, 5.85, 7.4], [6.15, 7.19, 2.59], [9.41, 7.77, 6.41], [7.22, 4.0, 3.08]], "Si": [[7.68, 7.53, 2.2], [10.14, 6.46, 7.0], [1.0, 10.27, 1.37], [9.2, 1.61, 8.68], [5.23, 10.51, 10.76], [1.35, 3.58, 9.31], [7.14, 10.67, 8.39], [3.81, 9.4, 5.39], [4.69, 2.16, 3.48], [1.02, 9.36, 4.23], [0.54, 3.55, 3.24], [7.54, 10.57, 1.74], [3.09, 3.47, 7.16], [3.01, 4.53, 4.45], [7.12, 6.07, 10.74], [8.2, 8.85, 6.51], [9.72, 1.02, 0.38], [1.5, 4.85, 0.9], [5.73, 4.55, 7.07], [2.57, 9.24, 10.09], [8.32, 4.57, 8.59], [7.17, 3.44, 4.59]]}}, "density": {"method": "The volume that VASP's r²SCAN+rVV10 gave after the learned potential's quench.", "known_error": "It was 4% from the measured density (root mean square) in 45 oxide glasses and dense films.", "g_per_cm3": 2.74}, "thermal_conductivity": {"method": "Calculated by the harmonic theory of Allen and Feldman, in r²SCAN+rVV10 without spin, by our plane-wave PAW DFT code. That relaxed the cell's atoms again at its volume, to 0.003 eV/Å, and found its force constants by perturbation theory, at 500 eV and Γ. They were interpolated to 4×4×4 wavevectors, with the long-ranged forces of the Born charges. A mode's diffusivity sums its couplings to the others by the heat flux, and we gave that sum's delta function a Gaussian's standard deviation of 1.3 meV, which is four spacings of the lower half of the modes. The modes have Bose–Einstein statistics, and the structure is frozen at every temperature. Anharmonicity, the long free paths of sound waves, any electrons' heat and a film's interfaces are left out.", "known_error": "It usually reads low, and it failed its check on films. For about 55 bulk oxide glasses at room temperature, it gave a median 0.8 of the measured value, and 0.65 to 1.1 for eight in ten. About a quarter of those were measured as diffusivities, which we multiplied by our own heat capacities. For 19 oxide and nitride films the median was 0.8 too, but that range was 0.5 to 1.6, and it predicted the changes between one laboratory's films no better than assuming none. In–Zn and In–Ga–Zn oxides read 0.45 to 0.75, and no oxide of Hf or Zr could be checked. Other temperatures are nearly unchecked, and the cold values can be much lower still, as Si₃N₄'s was at 100 K.", "at_300_k_w_per_m_k": 0.855, "along_x_y_and_z_at_300_k_w_per_m_k": [0.871, 0.821, 0.873], "by_temperature_w_per_m_k": {"100 K": 0.472, "150 K": 0.634, "200 K": 0.736, "250 K": 0.805, "300 K": 0.855, "400 K": 0.921, "500 K": 0.962, "600 K": 0.988}}, "dielectric_response": {"method": "Perturbation theory in r²SCAN+rVV10 by our DFT code, on a shifted 2×2×2 mesh, with the ions' part from the harmonic modes at Γ. One soft mode can dominate that part in a cell.", "known_error": "These weren't themselves checked against measurements. In 356 oxide cells both constants were a median 2% above those of a method in VASP, whose static constant erred by about 25% against measured oxides. That one was 1.6 to 1.8 times too high for five of nine films with much La or Zr, and only 0.4 to 0.6 of the four highest measured constants, those of Nb₂O₅, SrTa₂O₆, LaLuO₃ and a bismuth borate.", "electronic_dielectric_constant": 2.61, "static_dielectric_constant": 8.93, "mean_born_charges_e": {"Ca": 2.35, "O": -1.77, "Si": 3.08}}, "run_times": ["r²SCAN+rVV10 relaxation, perturbation theory with a field and Allen–Feldman sums in our DFT code (100 atoms): 335 s on 16 vCPUs (AMD EPYC)."]}